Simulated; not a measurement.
{"step": "ScCp2Cl* + Al(C2H5)2* → ScCp2* + Al(C2H5)2Cl*", "abbreviations": {"Cp": "cyclopentadienyl, C5H5"}, "face": "Al₃Sc(111)", "about": "Part of a network of reactions for the thermal atomic layer deposition of Al3Sc on itself. The slab was cut from the crystal at rev-vdW-DF2's lattice (a = 4.094 Å), and is 7.3 Å thick, with its lowest 50% of atoms held and Al and Sc outermost. In rev-vdW-DF2 it had the lowest surface energy of 9 endings of 5 low-index faces that aren't polar, each in its smallest cell, at chemical potentials midway between those of the film's equilibria with its two neighbouring solids. In rev-vdW-DF2's tests of this slab with Cl, CO and an adatom, a finer k-mesh than the energies' moved an energy of adsorption by up to 0.03 eV (2.3%), a wider cell (where the site was the same) by 0.04 eV (2.8%), and more held layers by 0.11 eV (7.6%), where the percentages are of those energies' mean size.", "method": "Plane-wave PAW DFT in our DFT code. rev-vdW-DF2 made the structures and vibrations, from starts that learned potentials proposed, and r²SCAN+rVV10, optB88-vdW and RPBE are single points on those structures. optB88-vdW is close kin to rev-vdW-DF2, so their agreement shows little, and RPBE has no dispersion, so it binds large fragments too weakly. A star marks what is adsorbed. Each fragment is alone in its cell on a clean face, where a film that grows is crowded and rough. Energies are electronic, with no zero-point energy unless they say so. The slab is Al84Sc28, with its lowest 56 atoms held, in a cell of 2.03 nm² by 27.5 Å, with a dipole correction. Its k-mesh is 2×2 shifted for structures and 2×2 shifted for energies, which are extrapolated from a Gaussian smearing of 0.2 eV. Each energy had a search for lower electronic states. rev-vdW-DF2's also tested for a magnet, and the other methods have spin only where it found one. Wavenumbers are with the slab held still, so by the reduced mass the stretch of a bond to one of its atoms is too low, by up to about half where that atom is much the lighter. Reactants and products are each at their lowest found, and apart, from runs that aren't among those timed here. For a metal complex that any cycle doses, a whole silane, H2, O2, O3 and N2O, that is only among the forms in which it lands from the gas. Atoms count as bonded within 1.22 times the sum of their covalent radii plus 0.1 Å, and hollows of different stacking aren't told apart.", "search": "The learned potential PET-MAD began 18 scans and 40 guesses with the bonds half made, and refined the lowest, which it also tried at 24 other places. Another learned potential climbed from 32 copies of the lowest tops. DFT tried 4 of the lowest paths, and a lower one may exist. Moves between sites and conformers are taken to be faster than the step. One calculator jumped between all these structures, which is the likely cause of any warning on its trajectory's energy.", "known_errors": ["Against 15 barriers of small molecules on Ru, Rh, Ir and NiAl, derived from measurements (three are those of functionals that match molecular beams, one of them RPBE), the mean absolute error was 0.41 eV (46% of the mean size) in rev-vdW-DF2, 0.50 (55%) in r²SCAN+rVV10, 0.35 (39%) in optB88-vdW and 0.16 (18%) in RPBE. On average rev-vdW-DF2 put the 7 from the gas 0.56 eV (77%) too low, the 5 splittings on the surface 0.29 eV (31%) too low and the 3 recombinations 0.28 eV (22%) too high. In rev-vdW-DF2, 29 differences between them of over 0.2 eV (0.87 on average) were 58% off, and 86% had the right sign. So rev-vdW-DF2 missed our pass mark (0.2 eV and 25%, with differences under 50% off and 85% right in sign). RPBE met it. Trends between faces are barely tested. No measured case had a halogen, a precursor or a large ligand, or was on Mo or a silicide.", "In all 26 whole reactions that were checked against tabulated enthalpies (of metal halides, carbonyls and RuO₄), all four methods put the way from the gaseous precursor to the film too far uphill, by a mean 1.6 to 1.9 eV a molecule (47% to 57% of the mean size). Their spread doesn't show this error, and how it's shared among the steps is unknown.", "A random 162 steps were searched again on PET-MAD alone, about three times as hard and from another seed. In rev-vdW-DF2 its top was over 0.1 eV lower (about 14% of a typical barrier) in 24, and that much higher in 11. Only 10 of the lower ones were converged saddles that lead to the products, and those were at most 0.5 eV lower.", "As a test of the program alone, VASP made r²SCAN+rVV10 single points on the same structures for 1099 steps of smaller fragments without spin. Its barriers differed from our DFT code's by a mean 0.004 eV (0.6% of their mean size), and by at most 0.03."], "outcome": "On the lowest proposed path DFT couldn't converge this step's saddle, so the barrier is only an estimate, which may be too high or too low. The top is no stationary point: DFT relaxed it with its reacting coordinates held where PET-MAD's path was highest, and with springs on any other bond within the adsorbate that was about to part. Its distances from the slab were held too, as a first relaxation slid away from that point or was otherwise unsound. ", "reaction_energy_eV": {"rev-vdW-DF2": 0.06, "r²SCAN+rVV10": 0.12, "optB88-vdW": 0.13, "RPBE": 0.54, "range": "0.48 eV, 226% of their mean size (0.07 eV without RPBE)", "signs": "agree"}, "in_rev-vdW-DF2": {"apart": {"ScCp2Cl*": "Cl to 1 Sc", "Al(C2H5)2*": "Al to 2 Al and 1 Sc; C to 1 Sc; H to 1 Sc", "Al(C2H5)2Cl*": "Al to 2 Al and 1 Sc; Cl to 1 Sc", "ScCp2*": "Sc to 3 Al and 1 Sc; C to 1 Sc (×5)"}, "at_the_top": {"bonds_to_the_slab_Å": {"Sc1–Al(s)": [3.29], "Cl22–Sc(s)": [2.59], "Al23–Al(s)": [2.69, 2.78, 3.04], "H35–Sc(s)": [2.29]}, "own_bonds_Å": {"Sc1–C2": 2.52, "Sc1–C4": 2.56, "C2–C4": 1.42, "Sc1–C6": 2.53, "C4–C6": 1.42, "Sc1–C8": 2.5, "C6–C8": 1.42, "Sc1–C10": 2.48, "C2–C10": 1.42, "C8–C10": 1.41, "Sc1–C12": 2.54, "Sc1–C14": 2.53, "C12–C14": 1.42, "Sc1–C16": 2.49, "C14–C16": 1.41, "Sc1–C18": 2.52, "C16–C18": 1.42, "Sc1–C20": 2.52, "C12–C20": 1.43, "C18–C20": 1.41, "Sc1–Cl22": 2.65, "Cl22–Al23": 2.83, "Al23–C24": 2.02, "C24–C27": 1.53, "Al23–C31": 2.02, "C31–C34": 1.53}, "bader_charge_e": -0.26, "bader_charges_e": {"Sc1": 1.64, "C2": -0.15, "C4": -0.15, "C6": -0.14, "C8": -0.12, "C10": -0.14, "C12": -0.21, "C14": -0.12, "C16": -0.15, "C18": -0.12, "C20": -0.18, "Cl22": -0.78, "Al23": 1.61, "C24": -0.61, "C27": -0.03, "C31": -0.61, "C34": 0.0}, "work_function_eV": {"clean": 4.43, "with_it": 3.92}, "d_band_centre_of_the_bonded_atoms_when_clean_eV": 1.96, "largest_move_of_a_slab_atom_Å": 0.3, "wavenumbers_cm-1": "47i 12i 37 38 60 63 77 79 92 102 102 115 121 126 139 151 164 168 185 194 212 222 228 239 247 284 285 301 307 308 341 500 544 559 591 592 595 597 613 727 735 751 758 777 787 816 823 827 831 856 860 864 880 885 900 930 942 943 981 1001 1002 1012 1014 1032 1051 1058 1062 1125 1127 1131 1133 1191 1221 1225 1249 1308 1309 1350 1351 1361 1364 1387 1393 1414 1416 1419 1424 1427 1430 1461 1480 2766 2776 2825 2892 2897 2922 2950 2953 2959 2961 3027 3045 3090 3126 3127 3133 3141 3144 3151 3156"}}, "notes": ["ScCp2Cl* is taken as it lands from the gas, with no full bond from its Sc to the slab. A form with one may be much lower, and may be the one in which it lands on another face.", "Whatever has over nine atoms other than H is in a wider cell than the rest. Each energy is taken against its own cell's clean slab."], "run_times": ["a search for a fragment's poses with the learned potential PET-MAD (134 atoms): 1,449 s on 16 vCPUs (Intel Xeon).", "a search for a step's saddles with the learned potential PET-MAD (149 atoms): 3,008 s on 16 vCPUs (Intel Xeon).", "rev-vdW-DF2 search for a saddle and its ends in our DFT code, with the learned potential PET-MAD choosing the steps, 2 runs (149 atoms): 5,459 to 7,239 s each on 16 vCPUs (AMD EPYC).", "rev-vdW-DF2 relaxation of a slab in our DFT code (112 atoms): 53 s on 16 vCPUs (AMD EPYC).", "rev-vdW-DF2 single point on a slab in our DFT code, with a search for lower electronic states, 3 runs (112 to 149 atoms): 47 to 405 s each on 16 vCPUs (AMD EPYC, Intel Xeon).", "r²SCAN+rVV10 single point on a slab in our DFT code, with a search for lower electronic states, 2 runs (112 to 149 atoms): 153 to 454 s each on 16 vCPUs (AMD EPYC, Intel Xeon).", "optB88-vdW single point on a slab in our DFT code, with a search for lower electronic states, 2 runs (112 to 149 atoms): 37 to 56 s each on 16 vCPUs (AMD EPYC).", "RPBE single point on a slab in our DFT code, with a search for lower electronic states, 2 runs (112 to 149 atoms): 37 s each on 16 vCPUs (AMD EPYC).", "searches for saddles and their ends with a learned potential, and not DFT (149 atoms): 33 s on one shared H100.", "rev-vdW-DF2 relaxation of a held top in our DFT code, with the learned potential PET-MAD choosing the steps, 2 runs (149 atoms): 186 to 295 s each on 16 vCPUs (Intel Xeon).", "rev-vdW-DF2 force constants of an adsorbate by finite differences in our DFT code, 7 runs (149 atoms): 790 to 2,576 s each on 16 vCPUs (AMD EPYC, Intel Xeon)."]}